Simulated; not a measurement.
{"formula": "Y3Sn2Si2", "space_group": "C2/m", "property": "optical response and colour of a metal", "method": {"name": "r²SCAN", "program": "dft", "known_error": "In our tests on 21 metals, its reflectance near 633 nm missed the measured one by 4 percentage points in the median, but by 19 to 28 in copper, TiN and AuAl₂, and in an earlier test by 38 in VN."}, "notes": ["The spectrum is that of independent particles, without local fields or spin–orbit coupling. The free electrons' damping isn't calculated, but taken as 0.1 eV. The transitions between bands are smeared by 0.1 eV, and their lifetimes, which would smooth peaks and dips, are left out.", "A reflectance is a flat surface's at normal incidence, and the colour is that of its mirror reflection in daylight. They and ε are means over polarisations. The film is free-standing and has that mean ε, and the sunlight is AM1.5G. The sphere is far smaller than the wavelength, and a value for a range is a mean over photon energy.", "The lowest plasmon is taken as the first energy at which ε₁ rises through zero with an ε₂ under 2, or under 5 if that zero is sharp. The strongest peak of energy loss can lie far higher. Over 8 eV ε₁ often grazes zero, so the plasmon can be many eV wide, and another zero could have counted. Its energy hasn't been tested against measurement."], "values": {"unscreened_plasma_energy_of_free_electrons_eV": 3.34, "least_unscreened_plasma_energy_over_polarisations_eV": 2.94, "polarisation_of_plasmon_and_onset": "in the direction in which the crystal conducts best", "lowest_plasmon_eV": 14.67, "interband_onset_eV": null, "reflectance_percent": {"450 nm": 47, "550 nm": 47, "633 nm": 49, "650 nm": 49}, "permittivity_at_633_nm": {"ε1": 3.2, "ε2": 17}, "interband_ε2": {"0.5 eV": 39, "0.75 eV": 32, "1 eV": 25, "1.25 eV": 20, "1.5 eV": 22, "2 eV": 17, "3 eV": 16, "5 eV": 9.2}, "colour_CIELAB": {"L*": 74, "a*": 1, "b*": 0, "C*": 1}, "sunlight_absorbed_by_an_opaque_piece_percent": 48, "daylight_through_a_10_nm_film_percent": 27, "width_of_hyperbolic_range_eV": 0.0, "absorption_of_a_small_sphere_in_water_um2_per_um3": {"400 to 700 nm": 14, "700 to 1350 nm": 5.8}, "mean_interband_ε2_from_800_to_2500_nm": 27}, "structure": {"cell": {"a": 11.108, "b": 4.275, "c": 7.811, "beta": 115.39}, "sites": [["Y", "2a", 0, 0, 0], ["Y", "4i", 0.1802, 0, 0.6537], ["Sn", "4i", 0.4571, 0, 0.6678], ["Si", "4i", 0.2935, 0, 0.0699]], "relaxed_in": "r²SCAN", "starting_structure": "a calculated one from the Alexandria database"}, "ground_state": {"method": "r²SCAN", "program": "dft", "energy_above_hull_meV_per_atom": 69, "magnetic_order": "none"}, "notes_on_the_results": {"notes": ["The free electrons' plasma energy is 3.34 eV (3.7 nearly perpendicular to the ab plane, 3.3 along b and 2.9 at 6° from a). The plasmon is given for light polarised in the direction in which the crystal conducts best. That polarisation's ε₁ first rises through zero at 1.18 eV, but with an ε₂ of 20 that is too damped to count as a plasmon. The lowest zero that is sharp, or has little loss, is the plasmon at 14.67 eV.", "For light polarised in the direction in which the crystal conducts best, the ε₂ of the transitions between bands is already over 1 at 0.3 eV, the lowest energy that is looked at, so no onset is given. A clear window, in which it stays under 1 just above the plasmon, is looked for only where the plasmon lies under 5 eV.", "At 633 nm, depending on the polarisation, the reflectance runs from 47 to 51%, a contrast of 4 points.", "The absorption of a small sphere of it in water has no strong, clear peak between 0.5 and 5 eV, but rises to 57 μm² per μm³ by 5 eV. The sphere's plasmon needs ε₁ near −3.5 and a small ε₂.", "From 0.55 eV to 1.29 eV, ε₁ is negative for one polarisation and positive for another, and that is the widest of several such stretches. But to count as hyperbolic it has to be larger in size than ε₂ in both, and no such range is 0.05 eV wide. Within that stretch it comes nearest at 0.76 eV, where ε is −9.7 + 40i along b and 6.9 + 28i perpendicular to the bc plane."]}, "run_times": {"this_property": ["r²SCAN single point with independent-particle optics (7 atoms, 400 k-points, 200-point k-mesh for the optics, 99 bands, k·p interpolation between the k-points): 1.7 min on 4 vCPUs (Intel Xeon)."]}}